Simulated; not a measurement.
{"formula": "CaBi6V4O20", "space_group": "P-1", "property": "point defect", "of": {"defect": "Bi vacancy", "site": ["Bi", "2i", 0.3491, 0.1334, 0.5214]}, "method": {"name": "r²SCAN supercell at one k-point, searched from several starting structures in PBEsol, corrected for its size, and set against HSE06's band edges", "program": "VASP 6.6.1, with our DFT code for the band edges and the permittivity, and pydefect 0.10.1 for the correction"}, "notes": ["At a charge of −1 or above, the vacancy's holes can bond the anions around it in many ways. So further starting structures brought those anions together, or moved one towards the empty site. The most promising new structures, if any, were also relaxed in r²SCAN, and count where it finds them clearly lower. A still lower one isn't ruled out.", "Only the nearest neighbours are listed, so longer bonds may be left out. In such a compound of Bi and V, HSE06's gap may be too wide as well as too narrow, and the levels' depths err with it. The edges' error also passes into the formation energies of charged states, and of those with a shallow or localised carrier.", "The remaining notes are on the crystal's structure and ground state.", "With spin–orbit coupling a gap in r²SCAN is usually too narrow, so it needn't be nearer the real one than the gap without."], "caution": "Some of these results are doubtful; see the notes after them.", "structure": {"cell": {"a": 7.069, "b": 7.882, "c": 9.441, "alpha": 106.35, "beta": 94.35, "gamma": 112.91}, "sites": [["Ca", "1a", 0, 0, 0], ["Bi", "2i", 0.1975, 0.7113, 0.6714], ["Bi", "2i", 0.3491, 0.1334, 0.5214], ["Bi", "2i", 0.4205, 0.7896, 0.0699], ["V", "2i", 0.0553, 0.2704, 0.7635], ["V", "2i", 0.3363, 0.3845, 0.2543], ["O", "2i", 0.0611, 0.8052, 0.4214], ["O", "2i", 0.0961, 0.2243, 0.2652], ["O", "2i", 0.1181, 0.8355, 0.1341], ["O", "2i", 0.1653, 0.5232, 0.8351], ["O", "2i", 0.2462, 0.1882, 0.7595], ["O", "2i", 0.3366, 0.9094, 0.8939], ["O", "2i", 0.3449, 0.2925, 0.0697], ["O", "2i", 0.3565, 0.6188, 0.3082], ["O", "2i", 0.4488, 0.9651, 0.6286], ["O", "2i", 0.4675, 0.6226, 0.6332]], "relaxed_in": "r²SCAN", "starting_structure": "a calculated one from the Materials Cloud three-dimensional crystals database, as copied in the data set Massive Atomic Diversity"}, "values": {"host_band_gap_eV": 3.98, "stable_charges": null, "transition_levels": [{"charges": "+2/+1", "above_valence_band_eV": null, "below_conduction_band_eV": null}, {"charges": "+1/-3", "above_valence_band_eV": null, "below_conduction_band_eV": null}], "formation_energy_with_fermi_level_at_valence_band_top_eV": {"+2": 2.19, "+1": null, "0": 5.05, "-1": 6.12, "-3": 7.7}, "formation_energy_with_fermi_level_in_mid_gap_eV": 1.72, "growth_for_these_energies": {"favours_the_defect": "most", "chemical_potentials_from_elements_at_0_K_eV": {"Bi": -1.83}, "in_equilibrium_with": ["O₂ gas at 1000 K and 1 bar", "solid BiVO₄ from the Materials Project", "solid CaBiVO₅ from the Materials Project"]}, "opposite_growth": {"chemical_potentials_from_elements_at_0_K_eV": {"Bi": 0.0}, "in_equilibrium_with": ["elemental Bi"], "adds_to_formation_energy_eV": 1.83}, "unpaired_electrons": {"+2": 1, "+1": 0, "-3": 0}}, "ground_state": {"method": "r²SCAN", "program": "our DFT code", "energy_above_hull_meV_per_atom": 0, "magnetic_order": "none"}, "notes_on_the_results": {"notes": ["Charges from +3 to −3 were calculated, in a supercell of 93 atoms whose images lie 10.5 Å apart. There, at one mean-value k-point, away from Γ, VASP relaxed 55 defect structures with PBEsol, and then, with r²SCAN, the best at each charge that the defect held. A relaxation stops, often at its first step in the second functional, once it is predicted to gain under 4 meV more in the first or 8 meV in the second, and that gain is counted. One that runs out of steps may have up to 50 meV left. The size correction (after Kumagai and Oba) uses a static permittivity of 23 to 79 by axis. Of three sites it is on the one that is lowest at a charge of −3, by 0.32 and 1.04 eV in PBEsol. Its other charges were started only there, and on another site its levels may differ.", "Aligned by the mean electrostatic potential, HSE06's valence-band top lies 0.47 eV below r²SCAN's, and its conduction-band bottom 0.43 eV above r²SCAN's, whose gap is 3.08 eV with the supercell's settings. These values leave out spin–orbit coupling, which narrows the ground state's gap by 0.16 eV. Unless it is said below, a deep level stays put while those edges move, so its depth changes by that edge's shift.", "At a charge of −3, its 5 nearest O (at first 2.16 to 2.44 Å away) move about 0.25 Å outwards. At a charge of +2, with one unpaired electron and 90% of the atoms' spin on three O, one O atom nearby moves 2.4 Å, into the empty site, and then has 2 O at 1.37 Å, while one other O atom moves 1.7 Å towards the site.", "At a charge of −1 it or the atoms near it can rearrange, but the best such structure that was found misses being stable by 0.63 eV where it comes nearest: one O atom nearby moves 1.0 Å, and then has 1 O at 1.44 Å, while 2 other O atoms move 0.5 to 0.6 Å.", "The following capture's numbers are only for information, and aren't settled, since the energy of one of its two charges isn't. At a charge of +2 the defect can capture an electron from the conduction-band bottom, which frees 2.64 eV. The atoms then move, by 6.1 amu^½ Å in mass-weighted distance, and give 1.04 eV to phonons, so the emission peaks at 1.60 eV. Of that relaxation, 0.26 eV is the correction for the cell's size, mostly for the ions' polarisation beyond it. The motion and its forces are only those within the cell. By the forces that set off that motion, the phonons' mean energy is 68 meV, and so the Huang–Rhys factor is 15. That makes the band 0.63 eV wide at half its height in the cold, and 0.67 eV at 300 K. The two states' parabolas cross 0.62 eV up, which is the classical barrier to capture without light. Any error in HSE06's gap passes into these energies. This capture is at the level (+2/+1), 1.34 eV above the valence-band top and 2.64 eV below the conduction-band bottom. That isn't among the levels above, since the state at a charge of +1 misses being stable by 0.24 eV where it comes nearest. In that state, one O atom nearby moves 2.4 Å, into the empty site, and then has 2 O at 1.45 Å, while one other O atom moves 1.6 Å towards the site.", "These further numbers aren't settled. A state at a charge of +3 isn't counted, since this method can't put a further, loosely held hole on the same footing as the trapped first one. If it is counted, then by r²SCAN's own states, at +3, +2, +1, 0, −1, −2 and −3, without the trapped one, (+3/+2) lies 0.24 eV above the valence-band top.", "The closed shell at a charge of +1 came out unstable beside a stable open one, from whose structure it wasn't started. So a lower form or spin of it may have been missed, and its energy and levels aren't settled. With the Fermi level at the valence-band top, V on Bi's site and a distant vacancy of V together cost 2.6 eV less, so there this vacancy may turn into such a pair.", "These numbers aren't settled, and are only for information. The charges that came out stable are +2 and −3. With the Fermi level at the valence-band top, the formation energy came out at 3.53 eV at a charge of +1. Counted from the valence-band top, the runs put the level (+2/−3) at 1.10 eV.", "With the Fermi level at the valence-band top, the formation energy is 7.03 eV at a charge of −2. By these runs that charge is never stable.", "O₂ is taken as no richer than at 1000 K and 1 bar, and all else is at 0 K. With the Fermi level less than 1.42 eV below the conduction-band bottom its energy is below zero, so it would form until it had pushed the Fermi level back.", "The remaining notes are on the crystal's structure and ground state.", "The ground state's band edges weren't searched for again with spin–orbit coupling, so its gap with that may be too wide.", "Without spin–orbit coupling, a wide gap in r²SCAN of an oxide of Bi is typically within about 10% of the measured edge of absorption."], "on_the_method": {"known_error": "This sort of defect wasn't checked systematically, but donors' levels deeper than 0.1 eV were 0.4 eV from measured ones on average, and anion vacancies' 0.6 eV; formation energies were 0.5 eV off for Schottky and Frenkel pairs, nearly all in halides, and a like calculation of neutral oxygen vacancies was 0.8 eV off."}}, "run_times": {"this_property": ["Our DFT code, r²SCAN single point (31 atoms, 24 k-points): 11 s on 16 vCPUs (AMD EPYC).", "Our DFT code, HSE06 single point with band energies (31 atoms, 18 k-points, bands at 4 k-points): 3.7 min on 16 vCPUs (AMD EPYC).", "Our DFT code, r²SCAN single point with band energies (31 atoms, 48 k-points, bands at 4 k-points): 14 s on 16 vCPUs (AMD EPYC).", "Our DFT code, r²SCAN DFPT Γ-point phonons, permittivity and Born charges with their ground state (31 atoms, 24 k-points, further k-points of its own for the field's response): 2.0 min on 16 vCPUs (AMD EPYC).", "Our DFT code, r²SCAN DFPT Γ-point phonons with their ground state (31 atoms, 100 k-points): 6.3 min on 16 vCPUs (AMD EPYC).", "pydefect, finite-size charge corrections, 73 runs: 2 to 6 s each on 4 vCPUs, summing to 3.1 min.", "Its runs, timed or not, include those on the perfect crystal, and any on an element, but not those behind its hull of competing phases."]}}